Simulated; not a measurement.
{"formula": "La2Pt4GaSn3", "space_group": "P-4m2", "property": "relaxed structure and formation energy", "method": {"name": "r²SCAN", "program": "our DFT code", "known_error": "On alloys and other crystals with few anions or none in our tests, it missed measured formation enthalpies by 0.05 eV per atom and volumes by 1.5% on average. Its competing phases and elements may have used any of our builds. Put on one zero, their energies agreed within 0.13 meV per atom in nine of ten, but about one magnetic run in fifty ended in another state."}, "notes": ["A learned potential took the relaxation's first steps, and DFT finished it. No distortion of lower symmetry was looked for, except any that an order of spins or orbitals brings, so the crystal may be unstable against one.", "The values with spin–orbit coupling rest on a further run, with no atom moved. All the others leave it out. In our tests on six compounds, our DFT code and VASP differed by 0.01 eV per atom on average in the coupling's effect on the formation energy.", "The hull is built from a list of measured and predicted phases of these elements, in the same method. Most of those were relaxed by a learned potential and then loosely by DFT, which in a few left the potential's cell as it was.", "In our tests the cohesive energies of 22 transition metals missed by 0.4 eV per atom on average, and a compound carries its elements' errors in proportion.", "The states at the Fermi level are averaged over about 0.1 eV.", "A label such as Pt1 counts that element's sites, in the structure's order.", "The formation energy is relative to double hcp La, fcc Pt, α-Ga and grey Sn.", "Our list of phases has no other structure of this formula, so none was compared.", "r²SCAN puts grey tin, the reference for Sn, about 0.1 eV per atom too far below white tin, the metal (against the real difference in Mehl et al., arXiv:2010.07168). So a metal's formation energy can be about 0.1 eV too high for each Sn atom, as our fit to measured intermetallics also finds, with a wide scatter. That changes its energy above the hull only where elemental Sn is a competing phase."], "values": {"formation_energy_eV_per_atom": -0.991, "energy_above_hull_meV_per_atom": 21, "cohesive_energy_eV_per_atom": 5.31, "band_gap_eV": 0.0, "states_at_fermi_level_per_eV_per_atom": 0.5, "unenhanced_sommerfeld_coefficient_mJ_per_K2_per_mol_of_atoms": 1.19, "density_g_per_cm3": 11.2, "volume_Å3_per_atom": 22.0, "magnetic_order": "none", "formation_energy_with_spin_orbit_eV_per_atom": -0.967, "band_gap_with_spin_orbit_eV": 0.0, "states_at_fermi_level_with_spin_orbit_per_eV_per_atom": 0.5, "dimensions_of_bonding": 3, "is_polar": false, "nearest_neighbours_Å": {"Pt–Sn": 2.61, "Pt–Ga": 2.62, "La–Ga": 3.46}, "neighbours": {"La": "2 Ga at 3.46 Å, 6 Sn (2 at 3.46 and 4 at 3.48 Å) and 8 Pt (4 at 3.48 and 4 at 3.52 Å) [1 more Sn at 4.07 Å]", "Pt1 and Pt2": "4 Sn at 2.67 Å, 4 Pt at 3.22 Å and 4 La at 3.52 Å", "Pt3": "3 Sn (1 at 2.61 and 2 at 2.62 Å), 2 Ga at 2.62 Å and 4 La at 3.48 Å", "Ga": "4 Pt at 2.62 Å, 4 Sn at 3.22 Å and 4 La at 3.46 Å", "Sn1": "4 Pt at 2.62 Å, 4 Ga at 3.22 Å and 4 La at 3.46 Å", "Sn2": "5 Pt (1 at 2.61 and 4 at 2.67 Å) and 4 La at 3.48 Å [1 more La at 4.07 Å]"}, "lowest_mixture_of_other_formulas": [{"formula": "LaPt2Sn2", "space_group": "P2_1/c", "share_of_atoms": 0.75, "formation_energy_eV_per_atom": -0.991, "structure_is_by_analogy": true}, {"formula": "LaPt2Ga2", "space_group": "P4/nmm", "share_of_atoms": 0.25, "formation_energy_eV_per_atom": -1.074, "structure_is_by_analogy": true}], "energy_above_that_mixture_meV_per_atom": 21}, "structure": {"cell": {"a": 4.561, "c": 10.577}, "sites": [["La", "2g", 0, 0.5, 0.2541], ["Pt", "1a", 0, 0, 0], ["Pt", "1b", 0.5, 0.5, 0], ["Pt", "2g", 0, 0.5, 0.6227], ["Ga", "1c", 0.5, 0.5, 0.5], ["Sn", "1d", 0, 0, 0.5], ["Sn", "2g", 0, 0.5, 0.8695]], "relaxed_in": "r²SCAN", "before_relaxation": {"source": "a calculated one from the Alexandria database", "space_group": "P-4m2", "cell": {"a": 4.604, "c": 10.581}, "sites": [["La", "2g", 0, 0.5, 0.2523], ["Pt", "1a", 0, 0, 0], ["Pt", "1b", 0.5, 0.5, 0], ["Pt", "2g", 0, 0.5, 0.6233], ["Ga", "1c", 0.5, 0.5, 0.5], ["Sn", "1d", 0, 0, 0.5], ["Sn", "2g", 0, 0.5, 0.8705]]}}, "notes_on_the_results": {"notes": ["No lower state came from starting with parallel or opposed spins."]}, "run_times": {"relaxation_and_ground_state": ["The learned potential PET-MAD, first guess at the structure, which DFT may not use (10 atoms): 8 s on 4 vCPUs (Intel Xeon).", "Our DFT code, r²SCAN single point, 8 runs: from 14 s (10 atoms, 144 k-points, light settings) to 49 s (20 atoms, 72 k-points, spin-polarised, light settings) on 4 vCPUs (AMD EPYC), summing to 3.5 min.", "Our DFT code, r²SCAN single point, 2 runs (20 atoms, 72 k-points, spin-polarised, light settings): 26 to 27 s each on 16 vCPUs (AMD EPYC).", "Our DFT code, r²SCAN relaxation (10 atoms, 192 k-points, 5 steps): 15 s on 16 vCPUs (AMD EPYC).", "Our DFT code, r²SCAN single point with band energies (10 atoms, 196 k-points, bands at 121 k-points): 19 s on 16 vCPUs (AMD EPYC).", "Our DFT code, r²SCAN single point with density of states (10 atoms, 147 k-points, 1,176-point k-mesh for the density of states): 16 s on 16 vCPUs (AMD EPYC).", "Our DFT code, r²SCAN+SOC single point with density of states (10 atoms, 147 k-points, 1,176-point k-mesh for the density of states): 44 s on 16 vCPUs (AMD EPYC).", "Together these used 54 vCPU-minutes."]}}